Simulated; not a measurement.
{"formula": "MgPt7Sb2P2", "space_group": "I4/mmm", "property": "orbital make-up of the electronic states", "method": {"name": "r²SCAN, with Löwdin's projections of the states", "program": "our DFT code", "known_error": "In our tests on 61 crystals, our DFT code and VASP agreed within 0.05 eV on a centre and 1 point on a share nine times in ten, but another choice of orbitals often changes a share by 10 to 60% of itself, and typically moves a centre by 0.1 eV, or by 0.3 for an early metal's d and 0.7 for a metal's p."}, "notes": ["Our DFT code projects the states on free atoms' orbitals, made orthogonal by Löwdin's method, and our own script averages over energy, so counts and shares are approximate.", "A shell's centre is the mean energy of the middle 80% of its filled states, over all its element's atoms, and its marks are the means around their 10% and 90% points. Its count includes its share of the bonds, so a formally empty shell has one too.", "Energies are from the Fermi level, and states are counted down to −12 eV, or −17 for Sb 5s, Sb 5p and P 3p. A shell may have gaps between its marks, so its centre is a mean and needn't be a level. Weight in a distant band can pull a mark far out, and the centre too.", "Densities of states are of both spins, and are converged to about 5%, except beside narrow peaks and in dips. Those at the Fermi level are averaged over about 0.1 eV, so beside a steep edge they take in its tail.", "The rest of the states lies in shells that aren't named, such as most elements' outer s, or in no orbital, as between the atoms. Most metals' empty p shells aren't projected on, so their neighbours' counts and shares take in part of that weight.", "These states are calculated without spin–orbit coupling, which would split Pt 5d and Sb 5p."], "structure": {"cell": {"a": 3.882, "c": 29.068}, "sites": [["Mg", "2a", 0, 0, 0], ["Pt", "2b", 0, 0, 0.5], ["Pt", "4e", 0, 0, 0.304], ["Pt", "8g", 0, 0.5, 0.0715], ["Sb", "4e", 0, 0, 0.2109], ["P", "4e", 0, 0, 0.3838]], "relaxed_in": "r²SCAN", "starting_structure": "a calculated one from the Alexandria database"}, "values": {"filled_shells": {"Pt 5d": {"electrons_per_atom": 8.9, "centre_eV": -3.55, "lower_mark_eV": -6.0, "upper_mark_eV": -1.4}, "Sb 5s": {"electrons_per_atom": 1.8, "centre_eV": -9.38, "lower_mark_eV": -11.4, "upper_mark_eV": -2.9}, "Sb 5p": {"electrons_per_atom": 3.1, "centre_eV": -3.64, "lower_mark_eV": -6.7, "upper_mark_eV": -0.7}, "P 3p": {"electrons_per_atom": 3.5, "centre_eV": -4.85, "lower_mark_eV": -7.3, "upper_mark_eV": -0.9}}, "states_at_the_fermi_level_per_eV_per_atom": 0.45, "mean_states_per_eV_per_atom_in_ranges_from_the_fermi_level": {"−1.5 to 0 eV": 0.63, "−0.3 to 0 eV": 0.45, "0 to 0.3 eV": 0.34, "0 to 1.5 eV": 0.29}, "shares_at_the_fermi_level_percent": {"Pt 5d": 39, "P 3p": 18, "Sb 5p": 17, "Sb 5s": 2, "the rest": 24}, "states_at_the_fermi_level_per_eV_per_atom_of_its_element": {"Pt 5d": 0.3, "Sb 5s": 0.062, "Sb 5p": 0.45, "P 3p": 0.48}}, "ground_state": {"method": "r²SCAN", "program": "our DFT code", "energy_above_hull_meV_per_atom": 7, "magnetic_order": "none"}, "notes_on_the_results": {"notes": ["Within 1.5 eV of the Fermi level the density of states, per eV and atom and averaged over about 0.1 eV, is highest (1.20) at −1.45 eV. Within 1.5 eV of the Fermi level it is lowest (0.24) at +0.45 eV."]}, "run_times": {"this_property": ["Our DFT code, r²SCAN single point with density of states (12 atoms, 9×9×9 k-mesh, 17×17×17 k-mesh for the density of states): 49 s on 16 vCPUs (AMD EPYC)."]}}